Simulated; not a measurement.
{"formula": "Ta4Co3", "space_group": "P6/mmm", "property": "plasma frequency and Fermi velocity", "method": {"name": "r²SCAN", "program": "The DFT code and BoltzTraP2 26.3.1", "known_error": "In our tests on 28 metals, its plasma frequencies missed the measured ones by 13% in the median and were mostly too high, most of all in the magnets Fe and FeSn, at 1.7 and 2.6 times the measured."}, "notes": ["BoltzTraP2 interpolated the bands from 1400 irreducible k-points. The sums over the Fermi surface are at 300 K, without spin–orbit coupling. The plasma frequency is Drude's, unscreened. All electrons are taken to have one mean free path λ, which isn't calculated. Correlations that make electrons heavier are left out.", "These are the figures of the magnetic order that is given, and can change much with that order.", "The remaining notes are on the crystal's structure and ground state.", "r²SCAN puts the magnetic metals Cr, Fe and Co too low in energy beside many of their compounds, so one that has been made can seem unstable, most of all where that element is among its competing phases.", "r²SCAN can give a metal moments that are too large, or that the real one lacks, and can choose the wrong order."], "values": {"plasma_frequency_eV": 3.47, "rms_fermi_velocity_1e5_m_per_s": 2.6, "resistivity_times_mean_free_path_1e-16_ohm_m2": 12.3, "lowest_plasma_frequency_eV": 3.06, "highest_plasma_frequency_eV": 4.16, "resistivity_times_mean_free_path_along_best_axis_1e-16_ohm_m2": 9.3, "resistivity_times_mean_free_path_along_worst_axis_1e-16_ohm_m2": 14.8}, "structure": {"cell": {"a": 4.843, "c": 5.028}, "sites": [["Ta", "2c", "1/3", "2/3", 0], ["Ta", "2e", 0, 0, 0.2506], ["Co", "3g", 0.5, 0, 0.5]], "relaxed_in": "r²SCAN", "starting_structure": "a calculated one from the Alexandria database"}, "ground_state": {"method": "r²SCAN", "program": "dft", "energy_above_hull_meV_per_atom": 100, "magnetic_order": "antiferromagnetic"}, "notes_on_the_results": {"notes": ["The plasma frequency is 3.06 eV in the ab plane and 4.16 along c, with a root mean square of 3.47. On their own k-mesh, these sums have 0.99 states per eV and atom at the Fermi level.", "The resistivity times λ is 14.8 × 10⁻¹⁶ Ω m² in the ab plane and 9.30 along c, with a harmonic mean of 12.3."]}, "run_times": {"this_property": ["r²SCAN single point with band energies, 13 runs (14 atoms, 500 k-points, spin-polarised): from 15 s (bands at 42 k-points) to 1.7 min (bands at 350 k-points) on 16 vCPUs, summing to 9.6 min.", "BoltzTraP2, band interpolation and Boltzmann transport, 5 runs (14 atoms): from 8 s (20 bands, 42 irreducible k-points) to 44 s (22 bands, 1,400 irreducible k-points) on 4 vCPUs (AMD EPYC), summing to 80 s.", "Together these used 2.7 vCPU-hours."]}}